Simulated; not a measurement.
{"formula": "RbNaHfBr6", "space_group": "P-31c", "property": "spin–orbit splittings at the band edges", "method": {"name": "r²SCAN with spin–orbit coupling", "program": "dft", "known_error": "In our tests on 11 semiconductors with no atom heavier than tellurium, r²SCAN's split-off energies were typically 5% under the measured ones (in Carrier and Wei, arXiv:cond-mat/0403409), while its gaps are usually too narrow, and its spin splittings have had only one test against measurement (Sakano et al., arXiv:1205.3005)."}, "notes": ["The bands, and so the gap, were made self-consistent with spin–orbit coupling, with no atom moved.", "The crystal has an inversion, which with time reversal keeps every level twofold, so no band's spins are split.", "The remaining notes are on the crystal's structure and ground state.", "The gap of a halide in r²SCAN+rVV10 is typically 25 to 35% too narrow, by our tests.", "With spin–orbit coupling a gap in r²SCAN+rVV10 is usually too narrow, so it needn't be nearer the real one than the gap without."], "structure": {"cell": {"a": 7.293, "c": 13.952}, "sites": [["Rb", "2b", 0, 0, 0], ["Na", "2c", "1/3", "2/3", 0.25], ["Hf", "2d", "2/3", "1/3", 0.25], ["Br", "12i", 0.0314, 0.3885, 0.6403]], "relaxed_in": "r²SCAN+rVV10", "starting_structure": "a calculated one from the Alexandria database"}, "values": {"r²SCAN_gap_without_the_coupling_eV": 3.91, "r²SCAN_gap_with_the_coupling_eV": 3.77, "valence_top_at": "Γ", "conduction_bottom_at": "Γ", "valence_spin_splitting_meV": 0, "valence_spin_splitting_coefficient_α_eV_Å": 0, "conduction_spin_splitting_meV": 0, "conduction_spin_splitting_coefficient_α_eV_Å": 0}, "ground_state": {"method": "r²SCAN+rVV10", "program": "dft", "energy_above_hull_meV_per_atom": 45, "magnetic_order": "none"}, "notes_on_the_results": {"notes": ["Without the coupling, neither edge is a threefold level that lies clear of the other bands, so no split-off energy is given."]}, "run_times": {"this_property": ["r²SCAN single point, 2 runs (18 atoms): 15 s (32 k-points) and 23 s (75 k-points) on 4 vCPUs (Intel Xeon).", "r²SCAN single point with band energies, 2 runs (18 atoms, 32 k-points): 12 s (bands at 29 k-points) and 15 s (bands at 22 k-points) on 16 vCPUs (Intel Xeon).", "r²SCAN+SOC single point with band energies (18 atoms, 32 k-points, with a search for the band edges over many further k-points): 21 s on 16 vCPUs (Intel Xeon).", "Together these used 15 vCPU-minutes."]}}